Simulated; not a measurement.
{"formula": "LaCoSn3", "space_group": "I4mm", "property": "Mössbauer parameters", "of": {"nucleus": "119Sn"}, "method": {"name": "r²SCAN", "program": "dft", "known_error": "In our tests its isomer shifts missed 27 measured ones by 0.12 mm/s on average, and its splittings were typically a quarter off, and too large for tin(II)."}, "notes": ["The parameters are for atoms at rest. Velocities are for the γ ray of 23.87 keV. The splitting has the sign of eQVzz, for the excited level's tabulated quadrupole moment Q of −132 mb (Stone, IAEA, INDC(NDS)-0833, 2021). A site's number counts its element's sites in the structure's order.", "The isomer shift is against CaSnO₃ or SnO₂, from the density at the nucleus by a straight line that is fitted to the measured shifts of 27 sites. How well it ranks similar crystals hasn't been tested.", "Spin–orbit coupling is left out, which can move the gradients at and beside Sn. In our tests it moved some heavy elements' by next to nothing, and Bi's in Bi₂Se₃ by over half.", "The remaining notes are on the crystal's structure and ground state.", "r²SCAN puts the magnetic metals Cr, Fe and Co too low in energy beside many of their compounds, so one that has been made can seem unstable, most of all where that element is among its competing phases. r²SCAN puts grey tin, the reference for Sn, about 0.1 eV per atom too far below white tin, the metal (against the real difference in Mehl et al., arXiv:2010.07168). So a metal's formation energy can be about 0.1 eV too high for each Sn atom, as our fit to measured intermetallics also finds, with a wide scatter. That changes its energy above the hull only where elemental Sn is a competing phase."], "values": {"sites": {"Sn1": {"isomer_shift_mm_per_s": 2.08, "quadrupole_splitting_mm_per_s": 0.75, "Vzz_1e21_V_per_m2": -9.03, "asymmetry": 0, "Vzz_axis": "along c (towards a neighbouring Co)"}, "Sn2": {"isomer_shift_mm_per_s": 2.07, "quadrupole_splitting_mm_per_s": -2.12, "Vzz_1e21_V_per_m2": 24.0, "asymmetry": 0.64, "Vzz_axis": "at right angles to c"}}, "mean_isomer_shift_mm_per_s": 2.07}, "structure": {"cell": {"a": 4.705, "c": 10.726}, "sites": [["La", "2a", 0, 0, 0], ["Co", "2a", 0, 0, 0.3207], ["Sn", "2a", 0, 0, 0.5476], ["Sn", "4b", 0, 0.5, 0.2394]], "relaxed_in": "r²SCAN", "starting_structure": "a calculated one from the Alexandria database"}, "ground_state": {"method": "r²SCAN", "program": "dft", "energy_above_hull_meV_per_atom": 16, "magnetic_order": "none"}, "notes_on_the_results": {"notes": ["By Löwdin's projections, Sn1's valence shell holds 1.43 s and 2.78 p electrons, of which the p orbital along the axis of Vzz holds 0.96 electrons, and the two across it 0.91 each on average; Sn2's valence shell holds 1.46 s and 2.67 p electrons, of which the p orbital along the axis of Vzz holds 0.73 electrons, and the two across it 0.97 each on average. These counts move charge from anions to cations, so they compare only between sites with like neighbours, and to about 0.03 electron. In our tests such counts followed large changes of a gradient, but not always those of about 10%. In a few test crystals an s electron was worth about +3.6 mm/s of shift, and a p electron −0.4."]}, "run_times": {"this_property": ["r²SCAN single point with electric field gradients (5 atoms, 3,888 k-points): 24 s on 16 vCPUs (AMD EPYC).", "r²SCAN single point with electric field gradients (5 atoms, 1,600 k-points): 30 s on 4 vCPUs (AMD EPYC).", "r²SCAN single point (5 atoms, 864 k-points): 29 s on 4 vCPUs (AMD EPYC).", "Together these used 10 vCPU-minutes."]}}